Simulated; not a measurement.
{"formula": "RbLi2IBr2", "space_group": "P2_1/m", "property": "band gap", "method": {"name": "HSE06, without phonons or spin–orbit coupling, but for the values that name the coupling", "program": "dft"}, "notes": ["The change that spin–orbit coupling makes to the gap is from HSE06 made self-consistent with it."], "structure": {"cell": {"a": 7.686, "b": 6.09, "c": 8.318, "beta": 106.09}, "sites": [["Rb", "2e", 0.1524, 0.25, 0.3229], ["Li", "4f", 0.3645, 0.0019, 0.801], ["I", "2e", 0.6784, 0.25, 0.9304], ["Br", "2e", 0.1061, 0.25, 0.725], ["Br", "2e", 0.6178, 0.25, 0.4179]], "relaxed_in": "r²SCAN+rVV10", "starting_structure": "a calculated one from the Alexandria database"}, "values": {"band_gap_eV": 5.36, "gap_type": "direct", "valence_top_at": "Γ", "conduction_bottom_at": "Γ", "least_direct_gap_eV": 5.36, "band_gap_with_spin_orbit_eV": 5.15, "least_direct_gap_with_spin_orbit_eV": 5.15}, "ground_state": {"method": "r²SCAN+rVV10", "program": "dft", "energy_above_hull_meV_per_atom": 58, "band_gap_eV": 4.85, "band_gap_with_spin_orbit_eV": 4.67, "magnetic_order": "none"}, "notes_on_the_results": {"on_the_method": {"known_error": "In our tests on ten ionic halides to which it gave 4 to 6 eV, HSE06 was 1.1 to 2.6 eV narrower than the measured band gap."}}, "run_times": {"this_property": ["HSE06 single point with band energies (12 atoms, 18 k-points, bands at 7 k-points): 13 s on 16 vCPUs (Intel Xeon).", "HSE06 single point (12 atoms, 12 k-points): 9 s on 16 vCPUs (Intel Xeon).", "HSE06+SOC single point (12 atoms, 12 k-points): 67 s on 16 vCPUs (Intel Xeon).", "Together these used 24 vCPU-minutes."]}}